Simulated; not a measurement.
{"formula": "Ni4Ir2Pt3", "space_group": "C2/m", "property": "Bader charges", "method": {"name": "r²SCAN, with Bader's analysis of the density", "program": "our DFT code", "known_error": "In our tests on over 100 crystals, our DFT code's and VASP's mean charges of an element differed by 0.01 e in the median, and by about 0.3 e at most, in perchlorates, where our DFT code's match a calculation with all the electrons."}, "notes": ["Sites are numbered by element in the order of the structure's list, and are given only where an element's atoms differ by 0.05 e or more.", "A Bader charge is not an oxidation state: in a salt it's usually smaller, and in an alloy it also counts how the atoms share the space.", "Our own script averages the atoms' charges, and gives any maximum of the density on a bond between two like atoms of a non-metal or metalloid to those atoms.", "Electrons between the atoms, as in an electride, count as an atom's unless the density has a maximum there.", "The values leave out spin–orbit coupling.", "The remaining notes are on the crystal's structure and ground state.", "r²SCAN can give a metal moments that are too large, or that the real one lacks, and can choose the wrong order."], "structure": {"cell": {"a": 13.787, "b": 2.689, "c": 6.441, "beta": 90.15}, "sites": [["Ni", "4i", 0.2211, 0, 0.3319], ["Ni", "4i", 0.4411, 0, 0.6686], ["Ir", "4i", 0.3306, 0, 0.9944], ["Pt", "2a", 0, 0, 0], ["Pt", "4i", 0.1123, 0, 0.6502]], "relaxed_in": "r²SCAN", "starting_structure": "a calculated one from the Alexandria database"}, "values": {"mean_charges_e": {"Ni": 0.35, "Ir": -0.13, "Pt": -0.39}, "charges_of_unlike_sites_e": {"Ni1": 0.32, "Ni2": 0.38, "Pt1": -0.32, "Pt2": -0.42}, "mean_basin_volumes_Å3": {"Ni": 10.3, "Ir": 14.9, "Pt": 16.1}}, "ground_state": {"method": "r²SCAN", "program": "our DFT code", "energy_above_hull_meV_per_atom": 63, "magnetic_order": "ferromagnetic"}, "run_times": {"this_property": ["Our DFT code, r²SCAN single point with Bader charges (9 atoms, 864 k-points, spin-polarised): 1.7 min on 16 vCPUs (Intel Xeon)."]}}